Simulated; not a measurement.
{"molecule": "Te(SiH3)2", "what": "The cross section and rate for the ionisation of bis(silyl)tellurium by electrons, with its polarisability, in the gas", "formula": "H6Si2Te", "ligands": {"SiH3": "silyl"}, "about": "Each species is calculated as one molecule in vacuum, in its lowest form found. Molecules are chosen to fill series, and some have never been made.", "series": ["The ions of M(SiH3)2, in the gas", "The ions of Te(SiH3)X, in the gas", "The ions of TeX2, in the gas", "The ions of TeH₂₋ₙ(SiH3)ₙ, in the gas", "The ions of TeMe₂₋ₙ(SiH3)ₙ, in the gas", "The ions of Te(SiH3)₂₋ₙClₙ, in the gas"], "method": {"structure": "The lowest form found of the neutral, a singlet, from starts that the learned potential OrbMol-v2 proposed. It was relaxed in ωB97X-D3(BJ), in PySCF.", "cross_section": "The binary-encounter-Bethe (BEB) model of Kim and Rudd (Phys. Rev. A 50, 3954), a formula with no fitted constant, on the binding and kinetic energies of Hartree–Fock orbitals from PySCF 2.15.1. Those are in def2-TZVP. The level with the largest share (94%) of the orbital that ωB97X-D3(BJ)'s ion lacks is moved to ωB97M-V's vertical ionisation energy, as is any that lies above that, and the others keep Hartree–Fock's energies, which are often too deep. The rates depend strongly on those levels, so they're rougher than the peak. It's the total over all the ions that a collision gives, but leaves out excitation followed by autoionisation. Orbitals of like energies are listed together. Atoms beyond Ne have that basis uncontracted, and SBKJC core potentials, after Huo and Kim (Chem. Phys. Lett. 319, 576). Ionisation from those cores is left out.", "on_G₀W₀'s_levels": "The same sum, on ωB97X-D3(BJ)'s orbitals in that basis, with their binding energies from PySCF's G₀W₀ (density-fitted, by analytic continuation), and with no level moved. Each estimates a band of the photoelectron spectrum, without spin–orbit coupling, though beyond about 20 eV a real band often breaks up into satellites. Levels that DFT puts deeper than 40 eV only keep DFT's energies, and are marked so. A level's make-up is Löwdin's, in the free atoms' orbitals.", "dipole_and_polarisability": "ωB97M-V without its VV10 term, in PySCF, with all electrons in x2c-TZVPPall and diffuse functions. The polarisability is the electronic part alone, from the dipole in small static fields."}, "checks_against_measurements": ["On 13 measured peak cross sections of main-group molecules (etchants, CO2 and halides of Si, Ga, Ge and Sn), BEB on Hartree–Fock's levels is off by a mean of 1.54 Å² (20.6%), and it misses the limits that were set beforehand (20% in values, 50% in their differences, and 85% of those with the right sign). Its mean signed error is -9.8%, and its largest is 3.71 Å². Its differences between related molecules are 38% off, and 10 of the 11 that are clearly not zero have the right sign. On those 13, BEB on G₀W₀'s levels is off by 22.7%, and misses the limits too. On 7 more (alcohols, oxides of nitrogen and C2H2), which are too few to judge, the two are off by 12.5% and 20.6%, or 16.1% and 19.5% with a rough value for SiMe4.", "The rates, and the cross sections away from the peak, aren't checked.", "On 240 measured photoelectron bands up to 20 eV, of 50 small closed-shell molecules with no metal (matched in order), G₀W₀ is off by a mean of 0.24 eV (1.6%) and at most 1.0 eV, which passes the limit of 3% that was set beforehand. On 58 measured first bands of closed shells, many with heavy atoms, G₀W₀ is off by a mean of 0.15 eV (1.3%) and at most 0.5 eV, which passes the limit of 3% that was set beforehand. Radicals' aren't checked.", "On 16 measured polarisabilities (of hydrides, halides, three metallocenes and OsO4), ωB97M-V is off by a mean of 0.31 Å³ (3.6%), which passes the limit of 6% that was set beforehand, as do its trends. It had no case like this one, so this counts as unchecked."], "vertical_ionisation_energy_eV": {"ωB97M-V": 8.48, "PBE0-D3(BJ)": 8.44, "r²SCAN-D4": 8.44, "B2GP-PLYP-D3(BJ)": 8.47, "CCSD(T)": 8.55}, "Hartree–Fock_orbitals_[binding_eV,kinetic_eV,electrons]": [[8.6, 11.8, 2, "moved to the ionisation energy"], [10.5, 12.8, 2], [11.1, 13.8, 2], [13.4, 14.9, 4], [13.9, 13.6, 4], [18.5, 10.5, 2], [19.7, 9.0, 2], [23.1, 7.3, 2]], "BEB_cross_section_Å²": {"10 eV": 0.507, "12 eV": 1.54, "15 eV": 3.69, "20 eV": 7.28, "30 eV": 11.7, "50 eV": 14.1, "70 eV": 13.9, "100 eV": 12.7, "200 eV": 9.15, "500 eV": 4.99, "1000 eV": 2.93}, "its_peak": {"eV": 56, "Å²": 14.1}, "BEB_rate_coefficient_for_Maxwellian_electrons_m³_per_s": {"kT = 2 eV": {"value": 7.8e-16, "with_the_methods'_highest_and_lowest_ionisation_energies": [7.5e-16, 8e-16]}, "kT = 3 eV": {"value": 5.1e-15, "with_the_methods'_highest_and_lowest_ionisation_energies": [5e-15, 5.2e-15]}, "kT = 5 eV": {"value": 2.8e-14, "with_the_methods'_highest_and_lowest_ionisation_energies": [2.8e-14, 2.8e-14]}, "kT = 10 eV": {"value": 1.2e-13, "with_the_methods'_highest_and_lowest_ionisation_energies": [1.2e-13, 1.2e-13]}}, "on_G₀W₀'s_levels": {"G₀W₀_levels_[binding_eV,kinetic_eV,electrons,make-up]": [[8.5, 12.2, 2, "89% Te 5p"], [10.3, 13.1, 2, "60% Te 5p"], [10.8, 14.0, 2, "44% Te 5p, 34% Si 3p"], [12.7, 14.8, 4, "56% H 1s, 38% Si 3p"], [13.2, 13.4, 4, "51% H 1s, 42% Si 3p"], [17.1, 10.4, 2, "36% H 1s, 29% Si 3s"], [18.1, 8.9, 2, "51% Si 3s, 40% H 1s"], [20.1, 7.5, 2, "56% Te 5s, 22% Si 3s"]], "BEB_cross_section_Å²": {"10 eV": 0.502, "12 eV": 1.64, "15 eV": 4.18, "20 eV": 8.12, "30 eV": 12.9, "50 eV": 15.2, "70 eV": 14.9, "100 eV": 13.5, "200 eV": 9.73, "500 eV": 5.28, "1000 eV": 3.1}, "its_peak": {"eV": 54, "Å²": 15.3}, "BEB_rate_coefficient_for_Maxwellian_electrons_m³_per_s": {"kT = 2 eV": 8.5e-16, "kT = 3 eV": 5.7e-15, "kT = 5 eV": 3.1e-14, "kT = 10 eV": 1.3e-13}, "agreement": "Its first level, at 8.47 eV, is within 1% of ωB97M-V's vertical ionisation energy without its spin–orbit shift. Its peak is 8% above that on Hartree–Fock's levels, and its rate at kT = 3 eV is 10% above theirs."}, "in_ωB97M-V": {"dipole_moment_D": 0.59, "mean_polarisability_Å³": 14.9}, "atoms_in_ωB97X-D3(BJ)_Å": "Te 0.000 0.000 0.000; Si 1.265 1.972 0.768; H 1.743 1.768 2.155; H 2.434 2.206 -0.112; H 0.353 3.137 0.715; Si 2.001 -1.391 0.370; H 3.117 -0.921 -0.484; H 2.422 -1.321 1.788; H 1.649 -2.784 0.016", "run_times": ["ωB97X-D3(BJ) relaxations of a neutral species, with its vibrations, and its single points in four functionals and with spin–orbit coupling, and its ions at that structure, its Hartree–Fock orbitals and its dipole in small fields, in PySCF (9 atoms): 434 s on 4 vCPUs (AMD EPYC).", "ωB97X-D3(BJ) single points of a neutral and its cation, with the neutral's Hartree–Fock orbitals and G0W0 levels, in PySCF (9 atoms): 46 s on 4 vCPUs (AMD EPYC)."]}